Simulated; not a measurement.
{"formula": "LiMg2RuH7", "space_group": "P6_3/mmc", "property": "Seebeck coefficient against doping and temperature", "of": {"carriers": "holes"}, "method": {"name": "Boltzmann equation at a constant relaxation time, on r²SCAN's bands with spin–orbit coupling", "program": "The DFT code and BoltzTraP2 26.3.1", "known_error": "In our only tests with gaps over 1 eV in r²SCAN, on three oxides and TiCoSb, whose gaps reach 2.2 eV, it fell short of all 14 measured coefficients, typically by a third. Our checks add no k-points between the lines that a note describes, so a value can occasionally be off by several times what they show, above all where many bands cross near an edge, as in a supercell."}, "notes": ["Each mass is that of one parabolic band with as many holes and the same conductivity or Seebeck coefficient.", "The values without an axis are for grains of all orientations side by side.", "While one sign of carrier conducts, the coefficient depends on how the relaxation time changes with energy, and not on its length. The second set of values has scattering in proportion to the density of states, which in doped crystals missed measurements by more, nearly always falling short, and sometimes had the wrong sign.", "Doping only moves the Fermi level in the static crystal's bands, which is crude at 10²¹ per cm³. Phonon drag and polarons are left out, and whether the crystal can be so doped or so heated isn't calculated.", "The remaining notes are on the crystal's structure and ground state.", "The gap in r²SCAN is typically 20 to 30% too narrow, by our tests."], "caution": "Some of these results are doubtful; see the notes after them.", "structure": {"cell": {"a": 4.676, "c": 10.605}, "sites": [["Li", "2b", 0, 0, 0.25], ["Mg", "4f", "1/3", "2/3", 0.0755], ["Ru", "2a", 0, 0, 0], ["H", "2c", "1/3", "2/3", 0.25], ["H", "12k", 0.1658, 0.3316, 0.5951]], "relaxed_in": "r²SCAN", "starting_structure": "a measured one, of the deuterated compound, from the Crystallography Open Database"}, "values": {"net_doping_per_cm3": [1e+18, 1e+19, 1e+20, 1e+21], "seebeck_coefficient_microvolt_per_K": {"300 K": [766, 568, 370, 181], "600 K": [844, 645, 447, 251], "900 K": [888, 690, 491, 294]}, "seebeck_coefficient_with_scattering_by_density_of_states_microvolt_per_K": {"300 K": [712, 514, 316, 131], "600 K": [815, 617, 419, 228], "900 K": [877, 678, 480, 286]}, "seebeck_coefficient_by_axis_microvolt_per_K": {"a": {"300 K": [773, 575, 378, 188], "600 K": [851, 652, 454, 258], "900 K": [896, 698, 500, 303]}, "c": {"300 K": [752, 553, 356, 164], "600 K": [826, 627, 429, 233], "900 K": [864, 666, 468, 270]}}, "conductivity_over_relaxation_time_1e18_per_ohm_m_s": {"300 K": [0.004, 0.04, 0.4, 3.5], "600 K": [0.0025, 0.025, 0.25, 2.3], "900 K": [0.0019, 0.019, 0.19, 1.8]}, "conductivity_over_relaxation_time_by_axis_1e18_per_ohm_m_s": {"a": {"300 K": [0.0041, 0.041, 0.4, 3.6], "600 K": [0.0027, 0.027, 0.26, 2.5], "900 K": [0.0021, 0.021, 0.21, 2.1]}, "c": {"300 K": [0.0039, 0.039, 0.39, 3.2], "600 K": [0.0021, 0.021, 0.21, 1.9], "900 K": [0.0015, 0.015, 0.15, 1.4]}}, "fermi_level_below_the_valence_band_top_eV": {"300 K": [-0.17, -0.12, -0.05, 0.01], "600 K": [-0.41, -0.29, -0.17, -0.05], "900 K": [-0.66, -0.48, -0.3, -0.12]}, "conductivity_mass_in_electron_masses": {"300 K": [7.0, 7.0, 7.1, 8.1], "600 K": [11, 11, 11, 12], "900 K": [15, 15, 15, 15]}, "seebeck_mass_in_electron_masses": {"300 K": [8.3, 8.3, 8.3, 8.1], "600 K": [7.5, 7.5, 7.5, 7.4], "900 K": [7.1, 7.1, 7.1, 7.0]}, "highest_power_factor_over_relaxation_time_1e10_W_per_m_K2_s": {"300 K": 11, "600 K": 15, "900 K": 16}, "doping_at_that_power_factor_per_cm3": {"300 K": 1e+21, "600 K": 1e+21, "900 K": 1e+21}, "seebeck_coefficient_at_that_power_factor_microvolt_per_K": {"300 K": 181, "600 K": 251, "900 K": 294}, "gap_of_these_bands_eV": 3.51}, "ground_state": {"method": "r²SCAN", "program": "dft", "energy_above_hull_meV_per_atom": 0, "magnetic_order": "none"}, "notes_on_the_results": {"notes": ["The holes are so heavy that they may hop rather than move in bands, which the calculation assumes.", "The bands have a gap of 3.51 eV, against a gap of 3.53 eV without spin–orbit coupling.", "Within 0.3 eV of their top, the valence bands have maxima at M (3 valleys), at M (3 valleys, 0.25 eV lower) and at L (3 valleys, 0.26 eV lower). Valleys with a barrier of under 15 meV between them count as one. Where two bands cross, the interpolation can make the crossing look like a valley.", "The sums count the calculated bands' states within 1.2 eV of the band edges, with BoltzTraP2's limit on the Fermi function's argument (fd._FD_XMAX) set to 60. For the second set, our script finds the mean squared velocity at each energy in bins of 0.005 meV, on up to eight randomly shifted k-meshes.", "BoltzTraP2 interpolated the bands from 189 k-points that symmetry leaves distinct, and misses further points near the edges by about 1 meV. The crystal's lattice planes lie up to 10.6 Å apart, so each k-point near a band edge was put on a line of 16 across the zone, at right angles to those planes. As a check, the sums were repeated with lines of half as many, and with a Fourier series that is smoother from one line to the next, each time with other random shifts. That changes the given tables of Seebeck coefficients and conductivities by 2% or less, with a coefficient's size taken as at least 86 μV/K and at most 500.", "The highest power factor is sought among the dopings of 10¹⁷ to 10²¹ per cm³ that give the coefficient the carriers' own sign, and leave the Fermi level within 0.5 eV of the gap. At 300, 600 and 900 K it is still rising at one of those limits."]}, "run_times": {"this_property": ["r²SCAN+SOC single point with band energies, 3 runs (22 atoms, 75 k-points): from 8 s (bands at 30 k-points) to 24 s (bands at 58 k-points) on 16 vCPUs (Intel Xeon), summing to 46 s.", "r²SCAN+SOC single point with band energies (22 atoms, 75 k-points, bands at 122 k-points): 37 s on 16 vCPUs (Intel Xeon).", "BoltzTraP2, band interpolation and Boltzmann transport, 3 runs (22 atoms, 14 bands): from 20 s (189 irreducible k-points) to 23 s (117 irreducible k-points) on 4 vCPUs (AMD EPYC), summing to 63 s.", "BoltzTraP2, band interpolation and search for valleys (22 atoms, 14 bands, 73 irreducible k-points): 2 s on 4 vCPUs (AMD EPYC).", "Together these used 26 vCPU-minutes."]}}